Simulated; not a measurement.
{"formula": "C16H20Cl2FeMnN6O2", "space_group": "P-1", "property": "magnetic ground state among collinear orders", "method": {"name": "r²SCAN+rVV10", "program": "dft", "known_error": "On insulators without a U in our tests, it told rightly whether a magnet has a net moment or is an antiferromagnet in 124 of 135, missed measured ordered moments by 0.4 μB on average, and gave an order to 9 of 22 that really have none. Its competing phases and elements may have used any of our builds. Put on one zero, their energies agreed within 0.13 meV per atom in nine of ten, but about one magnetic run in fifty ended in another state."}, "notes": ["The moments are spins alone, and a site's is that within a sphere whose radius is about 0.4 of its atom's shortest bond.", "Without a U, the gap in r²SCAN+rVV10 of a compound with moments on an open d shell can be several times too narrow."], "caution": "Some of these results are doubtful; see the notes after them.", "structure": {"cell": {"a": 5.793, "b": 6.982, "c": 12.224, "alpha": 98.88, "beta": 101.3, "gamma": 103.2}, "sites": [["Mn", "1a", 0, 0, 0], ["Fe", "1f", 0.5, 0, 0.5], ["C", "2i", 0.023, 0.3718, 0.8701], ["C", "2i", 0.2726, 0.1827, 0.478], ["C", "2i", 0.3069, 0.707, 0.4783], ["C", "2i", 0.3445, 0.7952, 0.1594], ["C", "2i", 0.3505, 0.133, 0.3764], ["C", "2i", 0.389, 0.8001, 0.5966], ["C", "2i", 0.4748, 0.3642, 0.6871], ["C", "2i", 0.4837, 0.2808, 0.5682], ["O", "2i", 0.1202, 0.8695, 0.8493], ["N", "2i", 0.0966, 0.5529, 0.2088], ["N", "2i", 0.1226, 0.7792, 0.0971], ["N", "2i", 0.331, 0.6622, 0.2264], ["H", "2i", 0.0127, 0.7343, 0.8148], ["H", "2i", 0.0862, 0.1488, 0.4864], ["H", "2i", 0.1198, 0.6409, 0.4307], ["H", "2i", 0.2173, 0.429, 0.9064], ["H", "2i", 0.2318, 0.0574, 0.294], ["H", "2i", 0.2773, 0.8411, 0.8787], ["H", "2i", 0.2743, 0.8177, 0.6555], ["H", "2i", 0.3026, 0.2895, 0.7044], ["H", "2i", 0.5127, 0.8988, 0.1581], ["H", "2i", 0.5107, 0.4747, 0.2999], ["Cl", "2i", 0.4061, 0.2456, 0.076]], "relaxed_in": "r²SCAN+rVV10", "starting_structure": "a measured one from the Crystallography Open Database"}, "values": {"magnetic_order": "ferromagnetic", "kind_of_order_is_decided_in_this_method": false, "net_moment_μB_per_formula_unit": 5.0, "magnetisation_T": 0.13, "site_moments_μB": {"Mn": 4.27, "Cl": 0.03}, "list_of_orders": [{"order": "spins opposed in all of the Mn–Mn pairs at 5.79 Å, all at 6.98 Å and none at 12.22 Å", "energy_meV_per_magnetic_atom": -0.5}, {"order": "spins opposed in all of the Mn–Mn pairs at 5.79 Å, none at 6.98 Å and none at 12.22 Å", "energy_meV_per_magnetic_atom": -0.5}, {"order": "spins opposed in all of the Mn–Mn pairs at 5.79 Å, none at 6.98 Å and all at 12.22 Å", "energy_meV_per_magnetic_atom": -0.5}, {"order": "spins opposed in all of the Mn–Mn pairs at 5.79 Å, all at 6.98 Å and all at 12.22 Å", "energy_meV_per_magnetic_atom": -0.5}, {"order": "parallel spins", "energy_meV_per_magnetic_atom": 0}]}, "ground_state": {"method": "r²SCAN+rVV10", "program": "dft", "energy_above_hull_meV_per_atom": 219}, "notes_on_the_results": {"notes": ["By their coarse meshes of k-points, the list's energies can be several meV off.", "The lowest orders that were compared lie within 1 meV per magnetic atom of each other, so in this method the crystal would order only below about 10 K, if at all, unless other pairs of spins couple more strongly.", "Its volume ends 6% smaller than in the measured structure from which it began. The calculation leaves out thermal and zero-point expansion.", "The magnetic order is undecided, since the lowest states are too close to rank with confidence. One of them has opposed spins and no net moment, and the values are for another.", "No state is clearly lower than this one, of those found from eight collinear starts. The list's distances and energies, per Mn, are from rougher runs with fewer k-points, on the structure relaxed from parallel spins. With the full k-points, and relaxed only where that promised a gain, the best other state lies 0.5 meV per Mn lower. That is so slight that parallel spins are shown by convention. The list leaves out further states, from −0.1 up.", "Holding a net 1 μB per Mn in place of 5 costs 2.0 eV with no atom moved, so that wasn't relaxed. Holding a net 3 μB per Mn in place of 5 costs 1.7 eV with no atom moved, so that wasn't relaxed."]}}